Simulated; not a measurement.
{"formula": "BaGaAlS4", "space_group": "P4/nbm", "property": "Seebeck coefficient against doping and temperature", "of": {"carriers": "electrons"}, "method": {"name": "Boltzmann equation at a constant relaxation time, on r²SCAN's bands with spin–orbit coupling and without rVV10", "program": "The DFT code and BoltzTraP2 26.3.1", "known_error": "In our only tests with gaps over 1 eV in r²SCAN, on three oxides and TiCoSb, whose gaps reach 2.2 eV, it fell short of all 14 measured coefficients, typically by a third."}, "notes": ["BoltzTraP2 interpolated the bands from 91 k-points that symmetry leaves distinct, and misses further points near the edges by about 2 meV.", "Each mass is that of one parabolic band with as many electrons and the same conductivity or Seebeck coefficient.", "The values without an axis are for grains of all orientations side by side.", "While one sign of carrier conducts, the coefficient depends on how the relaxation time changes with energy, and not on its length. The second set of values has scattering in proportion to the density of states, which in doped crystals missed measurements by more, nearly always falling short, and sometimes had the wrong sign.", "Doping only moves the Fermi level in the static crystal's bands, which is crude at 10²¹ per cm³. Phonon drag and polarons are left out, and whether the crystal can be so doped or so heated isn't calculated.", "The remaining notes are on the crystal's structure and ground state.", "The gap in r²SCAN+rVV10 is typically 20 to 30% too narrow, by our tests."], "caution": "Some of these results are doubtful; see the notes after them.", "structure": {"origin_choice": 2, "cell": {"a": 7.745, "c": 5.927}, "sites": [["Ba", "2a", 0.25, 0.25, 0], ["Ga", "2d", 0.75, 0.25, 0.5], ["Al", "2c", 0.75, 0.25, 0], ["S", "8m", 0.0925, 0.9075, 0.2464]], "relaxed_in": "r²SCAN+rVV10", "starting_structure": "a calculated one, made by putting other elements into a structure from the Materials Project or the Crystallography Open Database and relaxing it with the learned potential PET-OMat"}, "values": {"net_doping_per_cm3": [1e+18, 1e+19, 1e+20, 1e+21], "seebeck_coefficient_microvolt_per_K": {"300 K": [-380, -192, -58, null], "600 K": [-472, -277, -112, null], "900 K": [-531, -335, -160, null]}, "seebeck_coefficient_with_scattering_by_density_of_states_microvolt_per_K": {"300 K": [-331, -150, -33, null], "600 K": [-419, -226, -66, null], "900 K": [-469, -273, -96, null]}, "seebeck_coefficient_by_axis_microvolt_per_K": {"a": {"300 K": [-380, -192, -57, null], "600 K": [-471, -276, -111, null], "900 K": [-530, -334, -158, null]}, "c": {"300 K": [-380, -192, -59, null], "600 K": [-472, -278, -114, null], "900 K": [-534, -338, -163, null]}}, "conductivity_over_relaxation_time_1e18_per_ohm_m_s": {"300 K": [0.068, 0.68, 6.3, null], "600 K": [0.066, 0.65, 6.2, null], "900 K": [0.063, 0.62, 5.9, null]}, "conductivity_over_relaxation_time_by_axis_1e18_per_ohm_m_s": {"a": {"300 K": [0.056, 0.56, 5.2, null], "600 K": [0.054, 0.53, 5.0, null], "900 K": [0.051, 0.51, 4.7, null]}, "c": {"300 K": [0.093, 0.93, 8.6, null], "600 K": [0.09, 0.89, 8.5, null], "900 K": [0.086, 0.86, 8.2, null]}}, "fermi_level_above_the_conduction_band_bottom_eV": {"300 K": [-0.05, 0.02, 0.18, null], "600 K": [-0.15, -0.03, 0.16, null], "900 K": [-0.28, -0.1, 0.13, null]}, "conductivity_mass_in_electron_masses": {"300 K": [0.41, 0.41, 0.45, null], "600 K": [0.43, 0.43, 0.46, null], "900 K": [0.45, 0.45, 0.48, null]}, "seebeck_mass_in_electron_masses": {"300 K": [0.41, 0.42, 0.42, null], "600 K": [0.42, 0.42, 0.45, null], "900 K": [0.45, 0.45, 0.48, null]}, "highest_power_factor_over_relaxation_time_1e10_W_per_m_K2_s": {"300 K": 2.7, "600 K": 9.2, "900 K": 17}, "doping_at_that_power_factor_per_cm3": {"300 K": 2e+19, "600 K": 5e+20, "900 K": 4e+20}, "seebeck_coefficient_at_that_power_factor_microvolt_per_K": {"300 K": -130, "600 K": -61, "900 K": -96}, "with_a_coefficient_of_at_least_100_microvolt_per_K": {"highest_power_factor_over_relaxation_time_1e10_W_per_m_K2_s": {"600 K": 7.8, "900 K": 17}, "doping_at_that_power_factor_per_cm3": {"600 K": 1e+20, "900 K": 3e+20}, "seebeck_coefficient_at_that_power_factor_microvolt_per_K": {"600 K": -101, "900 K": -100}}, "gap_of_these_bands_eV": 3.15}, "ground_state": {"method": "r²SCAN+rVV10", "program": "dft", "energy_above_hull_meV_per_atom": 12, "magnetic_order": "none"}, "notes_on_the_results": {"notes": ["The bands have a gap of 3.15 eV, against a gap of 3.19 eV without spin–orbit coupling.", "Within 0.3 eV of their bottom, the conduction bands have minima at Z (one valley). Valleys with a barrier of under 15 meV between them count as one.", "A null Seebeck coefficient at one doping is where the Fermi level would lie over 0.5 eV beyond the gap, which wasn't calculated.", "The highest power factor is sought among the dopings of 10¹⁷ to 10²¹ per cm³ that give the coefficient the carriers' own sign, and leave the Fermi level within 0.5 eV of the gap. At 600 and 900 K its coefficient is under 100 μV/K in size, so the carriers' own conduction of heat would leave a poor thermoelectric."]}, "run_times": {"this_property": ["r²SCAN single point, 2 runs (14 atoms): 9 s (36 k-points) and 15 s (175 k-points) on 4 vCPUs (AMD EPYC).", "r²SCAN single point with band energies, 2 runs (14 atoms, 36 k-points): 8 s (bands at 6 k-points) and 16 s (bands at 36 k-points) on 4 vCPUs (AMD EPYC).", "r²SCAN+SOC single point with band energies, 3 runs (14 atoms, 36 k-points): from 11 s (bands at 24 k-points) to 41 s (bands at 82 k-points) on 16 vCPUs, summing to 69 s.", "BoltzTraP2, band interpolation and Boltzmann transport (14 atoms, 14 bands, 91 irreducible k-points): 5 s on 4 vCPUs (AMD EPYC).", "BoltzTraP2, band interpolation and search for valleys (14 atoms, 14 bands, 91 irreducible k-points): 2 s on 4 vCPUs (AMD EPYC).", "Together these used 22 vCPU-minutes."]}}